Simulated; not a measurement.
{"formula": "CaB2N2H10", "space_group": "C2", "property": "Raman spectrum", "method": {"name": "harmonic modes at Γ, from force constants by displacements in r²SCAN+rVV10, and Born charges and Raman tensors by perturbation theory in r²SCAN, with Placzek's formula for a powder's areas at 532 nm and 300 K, off resonance", "program": "The DFT code, with our own scripts for the modes, their symmetries and their areas", "known_error": "In our tests on 40 insulators, half of 110 measured Raman lines were met within 1.4%, and nine in ten within 7%; the line of largest area was the one that is measured strongest in 8 of 10 crystals (whose spectra we took from memory), and no efficiency was set against a measured one."}, "notes": ["Strongest means of largest area. Widths aren't calculated, and a narrow line may stand taller.", "Only a few kinds of bond are examined in naming a mode's motion, so it may also stretch others.", "Polar modes are given at their transverse frequencies, with only the Raman area that is scattered within about 15 cm⁻¹ of those. Their longitudinal and oblique waves scatter at other frequencies, and are left out of the lines, the total and the shares.", "Stability away from Γ wasn't calculated.", "The remaining notes are on the crystal's structure and ground state.", "The gap in r²SCAN+rVV10 is typically 20 to 30% too narrow, by our tests."], "caution": "Some of these results are doubtful; see the notes after them.", "values": {"lines_allowed_by_symmetry": 42, "strongest_line_cm-1": 2273, "strongest_line_percent_of_area": 17, "strongest_line_efficiency_1e-9_per_cm_per_sr": 120, "total_efficiency_1e-9_per_cm_per_sr": 740, "lines": [{"frequency_cm-1": 139, "symmetry": "B", "area_percent_of_strongest": 4, "kinetic_energy_and_motion": "N 63%, H 26%; shifts H₅BN groups"}, {"frequency_cm-1": 157, "symmetry": "B", "area_percent_of_strongest": 3, "kinetic_energy_and_motion": "Ca 35%, B 26%, N 21%"}, {"frequency_cm-1": 163, "symmetry": "A", "area_percent_of_strongest": 5, "kinetic_energy_and_motion": "Ca 41%, N 35%, H 17%"}, {"frequency_cm-1": 176, "symmetry": "A", "area_percent_of_strongest": 14, "kinetic_energy_and_motion": "N 51%, B 28%, H 20%; shifts H₅BN groups"}, {"frequency_cm-1": 223, "symmetry": "B", "area_percent_of_strongest": "<1", "kinetic_energy_and_motion": "B 54%, H 38%"}, {"frequency_cm-1": 248, "symmetry": "A", "area_percent_of_strongest": 3, "kinetic_energy_and_motion": "B 41%, H 40%; turns H₅BN groups"}, {"frequency_cm-1": 268, "symmetry": "B", "area_percent_of_strongest": 7, "kinetic_energy_and_motion": "B 38%, Ca 31%, H 23%"}, {"frequency_cm-1": 272, "symmetry": "A", "area_percent_of_strongest": 23, "kinetic_energy_and_motion": "B 68%, H 24%; shifts H₅BN groups"}, {"frequency_cm-1": 293, "symmetry": "A", "area_percent_of_strongest": 17, "kinetic_energy_and_motion": "N 73%, H 25%; turns H₅BN groups"}, {"frequency_cm-1": 341, "symmetry": "B", "area_percent_of_strongest": "<1", "kinetic_energy_and_motion": "N 47%, Ca 36%, H 16%"}, {"frequency_cm-1": 434, "symmetry": "A", "area_percent_of_strongest": 1, "kinetic_energy_and_motion": "H 90%; turns H₅BN groups"}, {"frequency_cm-1": 461, "symmetry": "B", "area_percent_of_strongest": "<1", "kinetic_energy_and_motion": "H 86%; turns H₅BN groups"}, {"frequency_cm-1": 492, "symmetry": "A", "area_percent_of_strongest": 2, "kinetic_energy_and_motion": "H 85%; bends H₅BN groups"}, {"frequency_cm-1": 493, "symmetry": "B", "area_percent_of_strongest": "<1", "kinetic_energy_and_motion": "H 87%; bends H₅BN groups"}, {"frequency_cm-1": 826, "symmetry": "B", "area_percent_of_strongest": 2, "kinetic_energy_and_motion": "H 90%; bends H₅BN groups"}, {"frequency_cm-1": 854, "symmetry": "A", "area_percent_of_strongest": 14, "kinetic_energy_and_motion": "H 96%; bends H₅BN groups"}, {"frequency_cm-1": 873, "symmetry": "B", "area_percent_of_strongest": 1, "kinetic_energy_and_motion": "H 86%; bends H₅BN groups"}, {"frequency_cm-1": 892, "symmetry": "A", "area_percent_of_strongest": 7, "kinetic_energy_and_motion": "H 66%, N 21%; bends H₅BN groups"}, {"frequency_cm-1": 944, "symmetry": "B", "area_percent_of_strongest": 3, "kinetic_energy_and_motion": "B 39%, H 31%, N 30%; stretches B–N"}, {"frequency_cm-1": 944, "symmetry": "A", "area_percent_of_strongest": 7, "kinetic_energy_and_motion": "H 46%, B 31%, N 22%"}, {"frequency_cm-1": 1018, "symmetry": "B", "area_percent_of_strongest": 3, "kinetic_energy_and_motion": "H 71%, B 17%; bends H₅BN groups"}, {"frequency_cm-1": 1050, "symmetry": "A", "area_percent_of_strongest": 8, "kinetic_energy_and_motion": "H 72%, B 16%; bends H₅BN groups"}, {"frequency_cm-1": 1144, "symmetry": "B", "area_percent_of_strongest": "<1", "kinetic_energy_and_motion": "H 76%, B 16%; bends H₅BN groups"}, {"frequency_cm-1": 1146, "symmetry": "A", "area_percent_of_strongest": 8, "kinetic_energy_and_motion": "H 78%; bends H₅BN groups"}, {"frequency_cm-1": 1162, "symmetry": "A", "area_percent_of_strongest": 5, "kinetic_energy_and_motion": "H 87%; bends H₅BN groups"}, {"frequency_cm-1": 1163, "symmetry": "B", "area_percent_of_strongest": 2, "kinetic_energy_and_motion": "H 87%; bends H₅BN groups"}, {"frequency_cm-1": 1263, "symmetry": "B", "area_percent_of_strongest": 3, "kinetic_energy_and_motion": "H 88%; bends H₅BN groups"}, {"frequency_cm-1": 1265, "symmetry": "A", "area_percent_of_strongest": 7, "kinetic_energy_and_motion": "H 88%; bends H₅BN groups"}, {"frequency_cm-1": 1311, "symmetry": "B", "area_percent_of_strongest": 30, "kinetic_energy_and_motion": "H 97%; bends H₅BN groups"}, {"frequency_cm-1": 1313, "symmetry": "A", "area_percent_of_strongest": 6, "kinetic_energy_and_motion": "H 97%; bends H₅BN groups"}, {"frequency_cm-1": 1595, "symmetry": "A", "area_percent_of_strongest": 2, "kinetic_energy_and_motion": "H 92%; bends H₅BN groups"}, {"frequency_cm-1": 1596, "symmetry": "B", "area_percent_of_strongest": 5, "kinetic_energy_and_motion": "H 93%; bends H₅BN groups"}, {"frequency_cm-1": 2220, "symmetry": "B", "area_percent_of_strongest": 6, "kinetic_energy_and_motion": "H 93%; stretches B–H"}, {"frequency_cm-1": 2228, "symmetry": "A", "area_percent_of_strongest": 52, "kinetic_energy_and_motion": "H 94%; stretches B–H"}, {"frequency_cm-1": 2269, "symmetry": "B", "area_percent_of_strongest": 36, "kinetic_energy_and_motion": "H 94%; stretches B–H"}, {"frequency_cm-1": 2273, "symmetry": "A", "area_percent_of_strongest": 100, "kinetic_energy_and_motion": "H 94%; stretches B–H"}, {"frequency_cm-1": 2374, "symmetry": "A", "area_percent_of_strongest": 63, "kinetic_energy_and_motion": "H 93%; stretches B–H"}, {"frequency_cm-1": 2375, "symmetry": "B", "area_percent_of_strongest": 27, "kinetic_energy_and_motion": "H 93%; stretches B–H"}, {"frequency_cm-1": 3458, "symmetry": "A", "area_percent_of_strongest": 92, "kinetic_energy_and_motion": "H 96%; stretches N–H symmetrically"}, {"frequency_cm-1": 3462, "symmetry": "B", "area_percent_of_strongest": 1, "kinetic_energy_and_motion": "H 96%; stretches N–H symmetrically"}, {"frequency_cm-1": 3526, "symmetry": "A", "area_percent_of_strongest": 17, "kinetic_energy_and_motion": "H 92%; stretches N–H antisymmetrically"}, {"frequency_cm-1": 3527, "symmetry": "B", "area_percent_of_strongest": 11, "kinetic_energy_and_motion": "H 92%; stretches N–H antisymmetrically"}], "optical_modes_by_where_symmetry_allows_them": {"Raman and infrared": "21A + 21B"}, "mean_electronic_permittivity": 2.81}, "structure": {"cell": {"a": 9.037, "b": 4.201, "c": 6.316, "beta": 93.45}, "sites": [["Ca", "2a", 0, 0, 0], ["B", "4c", 0.1713, 0.5087, 0.2168], ["N", "4c", 0.1679, 0.098, 0.7147], ["H", "4c", 0.0746, 0.6628, 0.3026], ["H", "4c", 0.1356, -0.0133, 0.5767], ["H", "4c", 0.1515, 0.2281, 0.2593], ["H", "4c", 0.1474, 0.5388, 0.0211], ["H", "4c", 0.1569, 0.3338, 0.6812]], "relaxed_in": "r²SCAN+rVV10", "starting_structure": "a calculated one from the Materials Project"}, "ground_state": {"method": "r²SCAN+rVV10", "program": "dft", "energy_above_hull_meV_per_atom": 37, "magnetic_order": "none"}, "notes_on_the_results": {"notes": ["The line at 3458 cm⁻¹ is 92% as strong as the strongest, so a small error could make them change places.", "In the vibration at 2273 cm⁻¹, with the largest move of an atom taken as 0.1 Å, the first-order changes of length include 0.00 to +0.11 Å for B–H (1.22 to 1.25 Å long, and changing most at 1.24).", "For the three strongest lines, the sites with at least 15% of the kinetic energy are: H1 (93%) in the A line at 2273 cm⁻¹; H5 (51%) and H2 (45%) in the A line at 3458 cm⁻¹; H3 (93%) in the A line at 2374 cm⁻¹. An element's sites are numbered in the structure's order."]}, "run_times": {"this_property": ["r²SCAN+rVV10 finite-difference Γ-point phonons with their ground state (15 atoms, 72 k-points): 67 s on 16 vCPUs (AMD EPYC).", "r²SCAN DFPT permittivity and Born charges with their ground state (15 atoms, 72 k-points, further k-points of its own for the field's response): 8 s on 16 vCPUs (AMD EPYC).", "r²SCAN DFPT Raman tensors and χ⁽²⁾ with their ground state (15 atoms, 48 k-points, 100-point k-mesh for the density and further k-points of its own for the field's response): 28 s on 16 vCPUs (AMD EPYC).", "Together these used 27 vCPU-minutes."]}}